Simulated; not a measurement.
{"formula": "Pr2Zn6Ge3", "space_group": "P-62m", "property": "pair of antisites", "of": {"defect": "Ge and Zn on each other's sites", "charge": 0}, "method": {"name": "r²SCAN supercell, relaxed in a fixed cell", "program": "our DFT code", "known_error": "It wasn't checked against measurement; in our tests larger cells changed it by up to 0.52 eV, and may change it by more where the two atoms aren't neighbours or leave their sites."}, "notes": ["Two nearby atoms of unlike elements, from among Ge, Pr and Zn, were exchanged in a supercell of 66 atoms that repeats every 11.2 Å, and all atoms were relaxed in the fixed cell.", "An element's sites are numbered in the order in which the structure lists them.", "The remaining notes are on the crystal's structure and ground state.", "Pr is calculated as trivalent, with its 4f electrons held in the core, so their moment and levels are left out. Its PAW file is pslibrary's, regenerated with an added f projector that was set by agreement with VASP."], "structure": {"cell": {"a": 7.621, "c": 4.105}, "sites": [["Pr", "2c", "1/3", "2/3", 0], ["Zn", "3f", 0.1878, 0, 0], ["Zn", "3g", 0.7102, 0, 0.5], ["Ge", "3g", 0.3784, 0, 0.5]], "relaxed_in": "r²SCAN", "starting_structure": "a measured one from the Crystallography Open Database"}, "values": {"energy_to_exchange_two_nearby_atoms_eV": 0.91}, "ground_state": {"method": "r²SCAN", "program": "our DFT code", "energy_above_hull_meV_per_atom": 0, "magnetic_order_without_4f_moments": "none"}, "notes_on_the_results": {"notes": ["The cheapest pair that stays exchanged is Ge–Zn1 (2.51 Å), whose exchange takes 0.91 eV.", "The mean distance to the atoms that were nearest to each site goes from 2.56 to 2.50 Å with Zn on Ge's site (1 Ge and 4 Zn) and from 2.50 to 2.52 Å with Ge on Zn1's site (3 Zn and 1 Ge).", "A learned potential (PET-OMat) gave DFT its first guesses, and found no other low minimum by pushing the atoms around this pair, leaving aside any in which it goes back. Also relaxed: Ge–Zn2 (2.53 Å), 0.28 eV higher; Ge–Zn2 (2.61 Å), 0.36 eV higher; Pr–Zn1 (4.63 Å), 3.36 eV higher; Pr–Zn2 (5.33 Å), 3.75 eV higher. Part of that comparison is only on the relaxation's coarser k-points. Pr–Zn2 (3.41 Å) and Pr–Zn1 (3.24 Å) don't count, since on relaxing one of the two atoms goes back to its own site. Pr–Zn1 (4.63 Å), which is much dearer, fails a check, so its own energy is unsure. One Ge lies 6.5 Å away, about as far as the supercell reaches, yet its bond to one Zn, which is 4.2 Å from the defect, goes from 2.53 to 2.87 Å. So the distortion may be that of the defect and its copies together, and a lone one's may differ. Further pairs were relaxed only with that potential, which puts Ge–Pr (3.15 Å) and Pr–Zn1 (5.23 Å) higher, though it can misrank them."]}, "run_times": {"this_property": ["The learned potential PET-OMat, relaxations of a supercell with an antisite pair, 2 runs (66 atoms): 68 s (6 defect positions) and 1.9 min (3 defect positions) on 16 vCPUs (AMD EPYC).", "Our DFT code, r²SCAN relaxation in a fixed cell, 9 runs (66 atoms, 3×3×3 k-mesh): from 77 s (4 steps) to 8.8 min (23 steps) on 16 vCPUs (AMD EPYC), summing to 32 min.", "Our DFT code, r²SCAN single point, 2 runs (11 atoms): 17 s (162 k-points) and 43 s (750 k-points) on 4 vCPUs (AMD EPYC).", "Our DFT code, r²SCAN single point, 2 runs (66 atoms, 5×5×5 k-mesh): 3.3 to 5.7 min each on 16 vCPUs (AMD EPYC).", "Together these used 12 vCPU-hours.", "Its runs, timed or not, include those on the perfect crystal."]}}